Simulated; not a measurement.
{"material": "amorphous SiO₂/largely crystalline HfO₂ with an oxide layer of 75% P and 25% Pa", "family": "dipole layers between amorphous silica and largely crystalline hafnia", "design": {"dopant": "P", "codopant": "Pa", "share": 25}, "added_cations_1e14_per_cm2": {"P": 5.44, "Pa": 1.81}, "method": "Learned potentials made this structure. NEP89 quenched the two films, and PET-MAD relaxed them, and then, with every mass set to 25 u, melted the middle of the stack at 5000 K, held it at 3200 K for 4.5 ps, cooled it to 1400 K in 9 ps and then to 100 K, and relaxed it. r²SCAN at 500 eV (PAW, Γ point, dipole correction) then relaxed it for up to 12 steps, towards 0.12 eV/Å. Atoms tagged 0 stayed where the potentials put them, and those tagged 2 moved as one body. The undoped stacks' and crystalline oxides' values were calculated beforehand in the DFT code, with the same PAW files. A threshold shift is the vacuum step of a blank, which is the same stack with a layer of HfO₂, less this stack's. In trials with P alone, no chain of bonds joined the silica to the hafnia in 3 of 16 cells. The shift of such a cell is that of two separate faces with the oxide between them, and not of a bonded gate stack.", "check_against_measurements": "This method missed its check: for six elements, differences between mean shifts were 0.32 V off, where 0.25 was allowed and predicting no change gives 0.44. That supports a large change's direction, and not its size. The other quantities are unchecked. No measured shift was compared for P. No measured shift was compared for Pa.", "limits": "There is no silicon channel, gate metal or fixed charge, and the layer was put at the interface by hand. The potentials have no explicit long-range electrostatics. PET-MAD's energies favour large dipoles more than r²SCAN's do, so it probably exaggerates differences between layers. The slab's free faces can set its gap. The melt's height is fixed by an assumed volume for each oxide, which the added thickness mostly repeats.", "note": "This is one small glass. Its step scatters from glass to glass by 0.6 to 1.2 V, depending on the layer, so only the mean of many is a prediction. A state's shares are as the DFT code divides it among the atoms, and another division would give other shares.", "zero_of_the_shifts": "The blank only adds HfO₂ to HfO₂, which should shift nothing, yet its vacuum step lies 0.26 ± 0.05 V from that of the stack with no layer, for an unknown cause. So the zero of these shifts is unsure by about that much, and those from the blank were mostly more negative than the measured ones.", "threshold_shift_of_all_cells_V": {"mean": -0.594, "standard_error": 0.094, "cells": 126, "mean_from_the_stack_with_no_layer": -0.326}, "r2SCAN": {"vacuum_step_hafnia_less_silica_eV": -0.165, "slab_gap_eV": 2.863, "highest_filled_state_shares": {"O": 0.94, "Si": 0.0, "Hf": 0.05, "P": 0.0, "Pa": 0.01}, "lowest_empty_state_shares": {"O": 0.13, "Si": 0.0, "Hf": 0.03, "P": 0.0, "Pa": 0.84}, "threshold_shift_V": -0.926, "largest_force_left_eV_per_angstrom": 0.087, "dopants": {"P": {"effective_coordination_number": 3.91, "oxygen_bond_angstrom": 1.537, "share_of_its_oxygens_on_Si": 0.18, "share_of_its_oxygens_on_Hf": 0.73}, "Pa": {"effective_coordination_number": 5.69, "oxygen_bond_angstrom": 2.214, "share_of_its_oxygens_on_Si": 0.0, "share_of_its_oxygens_on_Hf": 1.0}}, "Si_O_Si_bridges": 45, "oxygens_on_one_Si": 6, "O_O_bonds": 0}, "structure_from_the_learned_potentials": {"cell_angstrom": [10.5, 10.5, 30.0], "elements": "O O O Si O O Si Si O O O O O O Si O O Si Si O O O Si O O Si Si Si Si O O O Si Si O O O O O O O O O Si O Si O O O O O O Si Si Si O Si O Si O Si O O Si O Si Si O O O O O O O Hf Hf O O O Hf O O O Hf O Hf Hf O O O O Hf O Hf O O Hf O Hf O Hf O O Hf O Hf O O O O O O Hf O O O O Hf Hf Hf O O O O O Hf O Hf O O O Hf Hf Hf O O Hf O Hf O O O O O P O O P O P O O O O Pa O O O O O O O P P O O O O O P Pa O", "tags": "0101010001001100011110011111000000101000011100110011001110000000111100112121111221111222211111112111122221221222211122112221111212112112212211211111111111111111111111111111", "positions_angstrom": [[1.491, 1.993, 8.667], [2.597, 3.66, 10.452], [9.067, 2.102, 5.161], [6.343, 9.502, 10.642], [9.126, 8.83, 7.319], [3.059, 4.923, 12.72], [10.117, 4.784, 8.043], [3.852, 3.66, 6.33], [1.049, 8.034, 7.385], [5.366, 8.71, 9.658], [8.272, 7.332, 5.318], [5.706, 0.946, 7.888], [7.249, 2.423, 9.225], [0.297, 10.146, 8.955], [5.2, 6.271, 6.944], [8.322, 10.027, 5.123], [3.523, 3.583, 7.89], [0.446, 1.125, 9.566], [2.942, 3.462, 12.039], [4.131, 2.341, 12.139], [9.198, 7.474, 12.034], [2.605, 4.09, 5.418], [10.39, 8.672, 8.321], [0.957, 1.262, 11.155], [8.346, 9.522, 13.431], [8.564, 3.12, 9.883], [7.938, 8.087, 12.843], [2.208, 6.303, 12.959], [1.323, 4.971, 5.792], [8.034, 4.657, 5.515], [4.728, 7.453, 5.939], [4.507, 6.543, 8.392], [7.152, 0.854, 8.639], [3.943, 8.838, 6.234], [2.947, 7.984, 10.158], [4.949, 4.838, 6.24], [9.532, 4.441, 9.537], [9.481, 3.463, 7.339], [6.614, 1.457, 5.442], [8.233, 0.871, 7.42], [0.058, 4.29, 5.053], [7.475, 10.159, 9.66], [3.249, 10.224, 11.697], [4.089, 7.985, 9.028], [1.112, 4.947, 7.42], [1.286, 8.006, 5.773], [9.536, 1.836, 9.791], [3.792, 1.489, 9.731], [4.82, 10.1, 5.808], [6.773, 6.34, 7.206], [7.921, 3.593, 11.335], [10.266, 7.671, 9.63], [9.26, 3.594, 5.722], [5.319, 1.043, 6.298], [2.894, 2.719, 9.13], [0.986, 8.882, 11.613], [4.197, 0.976, 11.226], [9.29, 6.03, 7.403], [9.034, 8.709, 5.694], [0.013, 8.662, 5.045], [8.076, 6.075, 6.322], [2.578, 8.879, 5.384], [1.52, 6.485, 5.295], [8.101, 0.973, 5.797], [6.817, 8.43, 11.71], [2.606, 8.746, 11.564], [0.077, 7.569, 11.245], [0.989, 6.322, 11.851], [3.565, 8.89, 7.814], [4.25, 2.17, 5.902], [5.674, 0.34, 11.288], [7.39, 7.108, 13.966], [6.876, 5.406, 24.249], [0.735, 7.019, 21.011], [4.163, 5.643, 24.349], [1.547, 9.86, 19.525], [4.838, 7.172, 18.707], [0.095, 7.973, 18.707], [10.048, 0.325, 15.797], [4.28, 1.74, 24.388], [8.187, 0.291, 24.391], [7.926, 9.698, 16.26], [5.295, 9.871, 19.772], [8.455, 0.488, 14.625], [6.572, 7.406, 20.57], [6.945, 7.333, 23.563], [1.381, 3.599, 22.78], [5.242, 7.356, 24.782], [10.461, 3.523, 24.368], [1.788, 2.675, 12.942], [8.652, 6.093, 19.698], [6.482, 3.015, 19.549], [10.418, 0.964, 13.439], [0.351, 1.511, 17.187], [8.327, 1.26, 22.014], [8.102, 8.617, 18.692], [9.538, 9.113, 24.184], [3.344, 9.089, 22.173], [1.32, 6.565, 19.111], [5.998, 4.649, 18.603], [9.395, 1.32, 20.159], [8.004, 8.091, 24.955], [8.29, 6.216, 22.418], [9.154, 5.143, 23.943], [5.671, 1.99, 22.955], [9.692, 9.202, 17.205], [2.694, 2.15, 23.307], [4.874, 5.43, 22.534], [10.324, 10.005, 20.562], [2.309, 5.056, 23.786], [2.958, 0.032, 24.548], [8.463, 9.047, 22.474], [6.365, 3.912, 22.801], [2.072, 2.017, 16.225], [2.675, 8.177, 19.625], [2.094, 3.925, 20.923], [10.237, 6.803, 24.429], [4.153, 8.97, 24.018], [6.866, 5.767, 15.311], [6.828, 6.365, 18.73], [4.611, 3.69, 24.863], [5.471, 0.051, 24.509], [7.998, 3.33, 23.847], [7.356, 1.071, 19.72], [6.659, 7.058, 16.837], [4.674, 8.281, 20.564], [7.229, 3.9, 21.12], [9.365, 1.835, 23.725], [0.798, 1.765, 19.184], [0.186, 0.385, 24.336], [4.753, 2.603, 20.348], [2.866, 2.457, 19.905], [6.807, 0.15, 22.883], [4.528, 7.501, 16.717], [8.384, 5.194, 17.301], [2.857, 7.383, 24.244], [1.667, 0.254, 22.815], [4.966, 6.152, 15.285], [1.273, 6.86, 23.037], [5.778, 8.804, 22.615], [0.286, 1.844, 22.152], [0.061, 5.141, 22.485], [0.815, 8.829, 23.151], [3.52, 1.101, 18.115], [1.726, 7.344, 15.781], [6.489, 3.728, 15.585], [3.065, 7.669, 12.702], [9.416, 4.235, 17.927], [2.197, 6.592, 17.087], [6.027, 2.399, 16.084], [0.312, 7.893, 15.93], [9.902, 3.269, 16.814], [4.436, 2.4, 16.033], [8.03, 2.098, 13.35], [6.637, 10.196, 18.067], [8.293, 4.598, 13.642], [0.169, 4.988, 18.466], [9.242, 0.508, 18.228], [6.367, 2.096, 17.552], [2.88, 8.316, 15.582], [1.101, 10.072, 17.632], [5.19, 9.369, 16.879], [0.509, 1.929, 12.505], [3.283, 2.238, 17.12], [10.052, 3.186, 12.323], [2.424, 0.651, 20.862], [8.819, 3.302, 19.037], [3.099, 3.47, 18.014], [6.545, 1.221, 15.289], [8.487, 3.411, 12.779], [8.968, 7.679, 20.746], [1.687, 6.347, 14.531]]}, "structure_after_r2SCAN": {"cell_angstrom": [10.5, 10.5, 30.0], "elements": "O O O Si O O Si Si O O O O O O Si O O Si Si O O O Si O O Si Si Si Si O O O Si Si O O O O O O O O O Si O Si O O O O O O Si Si Si O Si O Si O Si O O Si O Si Si O O O O O O O Hf Hf O O O Hf O O O Hf O Hf Hf O O O O Hf O Hf O O Hf O Hf O Hf O O Hf O Hf O O O O O O Hf O O O O Hf Hf Hf O O O O O Hf O Hf O O O Hf Hf Hf O O Hf O Hf O O O O O P O O P O P O O O O Pa O O O O O O O P P O O O O O P Pa O", "tags": "0101010001001100011110011111000000101000011100110011001110000000111100112121111221111222211111112111122221221222211122112221111212112112212211211111111111111111111111111111", "positions_angstrom": [[1.491, 1.993, 8.667], [2.659, 3.647, 10.413], [9.067, 2.102, 5.161], [6.398, 9.455, 10.619], [9.126, 8.83, 7.319], [3.287, 4.93, 12.592], [10.117, 4.784, 8.043], [3.852, 3.66, 6.33], [1.049, 8.034, 7.385], [5.386, 8.666, 9.665], [8.272, 7.332, 5.318], [5.706, 0.946, 7.888], [7.268, 2.416, 9.236], [0.302, 10.142, 8.945], [5.2, 6.271, 6.944], [8.322, 10.027, 5.123], [3.523, 3.583, 7.89], [0.464, 1.114, 9.563], [3.085, 3.464, 11.976], [4.253, 2.331, 12.058], [9.272, 7.285, 11.94], [2.605, 4.09, 5.418], [10.39, 8.672, 8.321], [1.074, 1.27, 11.101], [8.625, 9.41, 13.282], [8.59, 3.099, 9.904], [8.073, 7.993, 12.77], [2.4, 6.276, 12.867], [1.323, 4.971, 5.792], [8.034, 4.657, 5.515], [4.728, 7.453, 5.939], [4.507, 6.543, 8.392], [7.152, 0.854, 8.639], [3.943, 8.838, 6.234], [2.925, 8.016, 10.118], [4.949, 4.838, 6.24], [9.548, 4.423, 9.535], [9.481, 3.463, 7.339], [6.614, 1.457, 5.442], [8.233, 0.871, 7.42], [0.058, 4.29, 5.053], [7.495, 10.123, 9.606], [3.282, 10.231, 11.669], [4.093, 7.984, 9.027], [1.112, 4.947, 7.42], [1.286, 8.006, 5.773], [9.555, 1.81, 9.821], [3.81, 1.449, 9.685], [4.82, 10.1, 5.808], [6.773, 6.34, 7.206], [7.982, 3.545, 11.368], [10.33, 7.65, 9.608], [9.26, 3.594, 5.722], [5.319, 1.043, 6.298], [2.911, 2.689, 9.113], [1.017, 8.84, 11.638], [4.253, 0.951, 11.178], [9.29, 6.03, 7.403], [9.034, 8.709, 5.694], [0.013, 8.662, 5.045], [8.076, 6.075, 6.322], [2.578, 8.879, 5.384], [1.52, 6.485, 5.295], [8.101, 0.973, 5.797], [6.93, 8.401, 11.67], [2.639, 8.757, 11.547], [0.171, 7.497, 11.219], [1.147, 6.28, 11.792], [3.565, 8.89, 7.814], [4.25, 2.17, 5.902], [5.722, 0.301, 11.238], [7.523, 7.034, 13.9], [7.252, 5.387, 24.056], [1.114, 6.978, 20.834], [4.54, 5.624, 24.155], [1.995, 9.783, 19.369], [5.215, 7.018, 18.621], [0.476, 7.834, 18.546], [10.408, 0.187, 15.653], [4.656, 1.721, 24.195], [8.564, 0.272, 24.197], [8.311, 9.516, 16.121], [5.692, 9.749, 19.589], [8.774, 0.329, 14.541], [6.998, 7.345, 20.428], [7.321, 7.314, 23.369], [1.758, 3.58, 22.586], [5.618, 7.337, 24.588], [10.837, 3.504, 24.175], [1.922, 2.711, 12.886], [9.06, 6.032, 19.524], [6.847, 2.927, 19.394], [10.618, 0.955, 13.38], [0.668, 1.422, 17.021], [8.709, 1.243, 21.827], [8.497, 8.57, 18.579], [9.914, 9.094, 23.99], [3.709, 9.052, 21.971], [1.704, 6.441, 18.973], [6.405, 4.537, 18.381], [9.785, 1.259, 19.984], [8.38, 8.072, 24.762], [8.667, 6.197, 22.224], [9.53, 5.124, 23.749], [6.047, 1.97, 22.762], [10.085, 9.082, 17.104], [3.07, 2.13, 23.113], [5.25, 5.411, 22.34], [10.736, 9.949, 20.349], [2.686, 5.036, 23.592], [3.334, 0.013, 24.354], [8.839, 9.027, 22.28], [6.742, 3.892, 22.607], [2.388, 1.893, 16.03], [3.08, 8.078, 19.443], [2.452, 3.933, 20.698], [10.613, 6.784, 24.235], [4.529, 8.95, 23.825], [7.172, 5.623, 15.254], [7.207, 6.25, 18.603], [4.987, 3.671, 24.67], [5.848, 0.031, 24.315], [8.375, 3.311, 23.654], [7.711, 0.999, 19.58], [7.006, 6.975, 16.736], [5.069, 8.191, 20.431], [7.587, 3.885, 20.917], [9.741, 1.816, 23.532], [1.133, 1.754, 18.993], [0.562, 0.366, 24.142], [5.094, 2.57, 20.166], [3.211, 2.438, 19.702], [7.184, 0.131, 22.689], [4.887, 7.389, 16.645], [8.747, 5.117, 17.077], [3.233, 7.364, 24.051], [2.043, 0.234, 22.622], [5.266, 5.97, 15.272], [1.649, 6.841, 22.843], [6.154, 8.785, 22.422], [0.665, 1.822, 21.952], [0.43, 5.109, 22.29], [1.191, 8.81, 22.958], [3.781, 0.973, 17.962], [2.1, 7.26, 15.674], [6.786, 3.559, 15.47], [3.198, 7.676, 12.626], [9.781, 4.157, 17.707], [2.574, 6.505, 16.968], [6.33, 2.236, 15.972], [0.701, 7.836, 15.802], [10.249, 3.185, 16.587], [4.753, 2.172, 15.844], [8.231, 2.016, 13.329], [7.05, 10.113, 17.914], [8.502, 4.536, 13.64], [0.534, 4.903, 18.235], [9.558, 0.448, 18.049], [6.621, 1.96, 17.454], [3.264, 8.204, 15.444], [1.44, 9.995, 17.514], [5.562, 9.265, 16.808], [0.66, 1.944, 12.45], [3.592, 2.088, 16.932], [10.18, 3.167, 12.245], [2.803, 0.635, 20.669], [9.174, 3.237, 18.818], [3.48, 3.359, 17.779], [6.9, 1.028, 15.258], [8.638, 3.346, 12.774], [9.348, 7.63, 20.563], [1.986, 6.24, 14.454]]}, "run_times": ["melt and quench of 2 cells with the learned potential PET-MAD, 64 runs (172 atoms): 2,131 to 17,304 s each on 4 vCPUs (AMD EPYC, Intel Xeon).", "r²SCAN relaxation, 128 runs (172 atoms): 285 to 2,963 s each on 16 vCPUs (AMD EPYC, Intel Xeon).", "HSE06 single point, 4 runs (172 atoms): 396 to 627 s each on 16 vCPUs (AMD EPYC)."]}